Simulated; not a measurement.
{"formula": "TaMnRuSn", "space_group": "F-43m", "property": "phonon spectrum", "method": {"name": "harmonic phonons by finite displacements in r²SCAN", "program": "The DFT code for the forces and phonopy 4.13 for the interpolation, with our own scripts for the force constants and sums", "known_error": "In our tests of r²SCAN on insulators without moments, the highest optical frequency at Γ, without any longitudinal shift, was typically 1.3% from the measured one (91 crystals) and the entropy at 298 K 1.2% (62), with nine in ten within about 6 and 4%, but one soft polar mode was 30% too low."}, "notes": ["The force constants are from frozen waves at 6 distinct wavevectors, on a superlattice that is at least 12 Å across.", "The sums over the modes are given whether or not the crystal survives to each temperature, and leave out anharmonicity and thermal expansion.", "An instability between the calculated wavevectors could be missed, as could a weak one to a uniform strain.", "The Debye temperature is that of a Debye spectrum with the same mean frequency, and can lie far from the usual one, which rests on the sound waves.", "The dispersion's lines are in the reciprocal axes of the conventional cell, and run from Γ up to the wave that doubles the primitive cell. A point with * is interpolated, which is least sure for the lowest branches, and can make a real mode imaginary. Without the LO–TO splitting, its longitudinal modes may be too low at ζ = 0, and any interpolated point is less sure.", "The values leave out spin–orbit coupling.", "The remaining notes are on the crystal's structure and ground state.", "In an intermetallic compound, boride, carbide or silicide of a transition metal, the gap in r²SCAN can be too wide as well as too narrow."], "caution": "Some of these results are doubtful; see the notes after them.", "values": {"has_imaginary_modes": false, "highest_frequency_cm-1": 301, "optical_frequencies_at_gamma_cm-1": [151, 151, 151, 216, 216, 216, 266, 266, 266], "frequencies_at_zone_boundary_cm-1": {"L": [113, 113, 140, 140, 164, 179, 203, 203, 220, 254, 254, 275], "X": [120, 120, 122, 138, 138, 194, 194, 194, 226, 252, 252, 271]}, "dispersion_cm-1": {"(ζ, 0, 0)": {"ζ = 0": [0, 0, 0, 151, 151, 151, 216, 216, 216, 266, 266, 266], "ζ = 1/4*": [43, 43, 80, 152, 152, 158, 209, 209, 237, 264, 264, 267], "ζ = 1/2": [81, 81, 136, 153, 153, 154, 196, 196, 237, 259, 259, 295], "ζ = 3/4*": [109, 109, 131, 145, 145, 185, 192, 192, 216, 255, 255, 295], "ζ = 1": [120, 120, 122, 138, 138, 194, 194, 194, 226, 252, 252, 271]}, "(ζ, ζ, 0)": {"ζ = 0": [0, 0, 0, 151, 151, 151, 216, 216, 216, 266, 266, 266], "ζ = 1/4*": [59, 66, 101, 152, 154, 160, 205, 226, 232, 258, 261, 269], "ζ = 1/2": [100, 100, 135, 139, 169, 176, 198, 225, 230, 242, 254, 269], "ζ = 3/4*": [117, 125, 125, 130, 159, 194, 197, 206, 225, 242, 244, 275], "ζ = 1": [120, 120, 122, 138, 138, 194, 194, 194, 226, 252, 252, 271]}, "(ζ, ζ, ζ)": {"ζ = 0": [0, 0, 0, 151, 151, 151, 216, 216, 216, 266, 266, 266], "ζ = 1/8*": [43, 43, 62, 152, 152, 159, 217, 217, 220, 263, 263, 266], "ζ = 1/4*": [75, 75, 116, 151, 151, 164, 216, 216, 232, 259, 259, 267], "ζ = 3/8*": [100, 100, 145, 145, 152, 170, 208, 208, 229, 255, 255, 271], "ζ = 1/2": [113, 113, 140, 140, 164, 179, 203, 203, 220, 254, 254, 275]}}, "density_of_states": {"bin_width_cm-1": 20, "percent_of_modes": [0, 0, 1, 1, 4, 10, 13, 10, 7, 10, 11, 8, 15, 8, 2, 0]}, "mean_frequency_cm-1": 185, "mean_frequency_by_element_cm-1": {"Ta": 138, "Mn": 236, "Ru": 196, "Sn": 173}, "debye_temperature_of_the_mean_frequency_K": 356, "widest_gap_cm-1": 0, "zero_point_energy_meV_per_atom": 34.5, "vibrational_free_energy_meV_per_atom": {"50 K": 34, "100 K": 32, "200 K": 16, "298 K": -10, "600 K": -133, "1000 K": -355}, "vibrational_entropy_J_per_K_mol_atoms": {"50 K": 1.8, "100 K": 8.4, "200 K": 21.1, "298 K": 30.0, "600 K": 46.8, "1000 K": 59.4}, "isochoric_heat_capacity_J_per_K_mol_atoms": {"50 K": 5.0, "100 K": 14.4, "200 K": 21.3, "298 K": 23.2, "600 K": 24.5, "1000 K": 24.8}, "isochoric_specific_heat_at_298_K_J_per_g_K": 0.204, "mean_on_site_force_constant_N_per_m": {"Ta": 217, "Mn": 185, "Ru": 243, "Sn": 228}, "rms_displacement_along_one_axis_at_298_K_Å": {"Ta": 0.053, "Mn": 0.057, "Ru": 0.053, "Sn": 0.055}, "rms_displacement_along_one_axis_at_0_K_Å": {"Ta": 0.027, "Mn": 0.037, "Ru": 0.031, "Sn": 0.03}}, "structure": {"cell": {"a": 6.237}, "sites": [["Ta", "4a", 0, 0, 0], ["Mn", "4c", 0.25, 0.25, 0.25], ["Ru", "4d", 0.75, 0.75, 0.75], ["Sn", "4b", 0.5, 0.5, 0.5]], "relaxed_in": "r²SCAN", "starting_structure": "a calculated one from the Open Quantum Materials Database"}, "ground_state": {"method": "r²SCAN", "program": "dft", "energy_above_hull_meV_per_atom": 93, "magnetic_order": "none"}, "notes_on_the_results": {"notes": ["With so small a gap the electrons are smeared by 0.15 eV, as a metal's are, which can put some of them across it.", "The band gap in r²SCAN is too small for Born charges, so the LO–TO splitting is left out near Γ, and the top of each band of modes may be too low. So may the highest frequency, and any gap between the bands may be too wide or not be real.", "The zone's boundary is listed only where a wave doubles the cell. The softest mode there has 73% of its kinetic energy on Ta, 16% on Ru and 11% on Sn, and moves the atoms mostly across the wavevector. Ta moves furthest.", "The spectrum has no gap wider than 6 cm⁻¹."]}, "run_times": {"this_property": ["r²SCAN single point (4 atoms, 3,456 k-points): 16 s on 4 vCPUs (Intel Xeon).", "r²SCAN single point, 18 runs: from 20 s (4 atoms, 3,456 k-points) to 3.5 min (16 atoms, 864 k-points) on 16 vCPUs, summing to 30 min.", "phonopy, phonon spectrum and thermal properties from given force constants (4 atoms): 1 s on 4 vCPUs (AMD EPYC).", "phonopy, phonon density of states from given force constants (4 atoms): 1 s on 4 vCPUs (AMD EPYC).", "phonopy, phonon dispersion from given force constants (4 atoms): 1 s on 4 vCPUs (AMD EPYC).", "Together these used 7.9 vCPU-hours."]}}